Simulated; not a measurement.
{"formula": "La2Cd3Sn3", "space_group": "Pmmm", "property": "electric field gradients and quadrupole couplings", "method": {"name": "r²SCAN", "program": "dft", "known_error": "In our tests on 74 crystals, 83 quadrupole couplings of various elements lay typically 10% from the measured ones, and within 25% four times in five, though small ones can be far off."}, "notes": ["The gradients are for atoms at rest. Vzz is the tensor's principal value of largest size. A coupling is the size of eQVzz/h, for the isotope's tabulated quadrupole moment Q (Stone, IAEA, INDC(NDS)-0833, 2021). A site's number counts its element's sites in the structure's order.", "Spin–orbit coupling is left out, which can move the gradients at and beside Sn. In our tests it moved some heavy elements' by next to nothing, and Bi's in Bi₂Se₃ by over half."], "structure": {"cell": {"a": 4.734, "b": 4.896, "c": 9.222}, "sites": [["La", "2q", 0, 0, 0.2554], ["Cd", "1e", 0, 0.5, 0], ["Cd", "2t", 0.5, 0.5, 0.241], ["Sn", "1b", 0.5, 0, 0], ["Sn", "1d", 0.5, 0, 0.5], ["Sn", "1g", 0, 0.5, 0.5]], "relaxed_in": "r²SCAN", "starting_structure": "a calculated one, made by putting other elements into a structure from the Materials Project or the Crystallography Open Database and relaxing it with the learned potential PET-OMat"}, "values": {"sites": {"La": {"Vzz_1e21_V_per_m2": 2.5, "asymmetry": 0.34, "Vzz_axis": "along b", "isotope": "139La", "quadrupole_coupling_size_MHz": 12.5, "highest_NQR_line_MHz": 2.64}, "Cd1": {"Vzz_1e21_V_per_m2": -2.99, "asymmetry": 0.59}, "Cd2": {"Vzz_1e21_V_per_m2": 3.19, "asymmetry": 0.14}, "Sn1": {"Vzz_1e21_V_per_m2": 22.5, "asymmetry": 0.03}, "Sn2": {"Vzz_1e21_V_per_m2": 23.8, "asymmetry": 0.52}, "Sn3": {"Vzz_1e21_V_per_m2": 20.3, "asymmetry": 0.3}}}, "ground_state": {"method": "r²SCAN", "program": "dft", "energy_above_hull_meV_per_atom": 63, "magnetic_order": "none"}, "notes_on_the_results": {"notes": ["At Cd1, Cd2, Sn1, Sn2 and Sn3, a coarser mesh of k-points may change the gradient by up to a quarter, or by 0.04 × 10²¹ V/m² where it is small."]}, "run_times": {"this_property": ["r²SCAN single point with electric field gradients, 2 runs (8 atoms): 21 s (900 k-points) and 23 s (1,872 k-points) on 16 vCPUs (Intel Xeon)."]}}